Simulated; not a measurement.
{"formula": "In2Al4O9", "space_group": "P-3c1", "property": "band gap under pressure", "method": {"name": "r²SCAN, from cells of slightly less and more volume with the shape and atoms relaxed, at 0 K", "program": "dft", "known_error": "In our tests of r²SCAN on nine mostly stiff crystals without moments, the gap's dE/d ln V was on average 1.0 eV from the measured one and its dE/dP 7 meV per GPa, though a soft crystal's error per GPa can be many times that."}, "notes": ["The remaining notes are on the crystal's structure and ground state.", "The gap in r²SCAN is typically 20 to 30% too narrow, by our tests."], "structure": {"cell": {"a": 5.012, "c": 13.557}, "sites": [["In", "4c", 0, 0, 0.1399], ["Al", "4d", "1/3", "2/3", 0.0159], ["Al", "4d", "1/3", "2/3", 0.3132], ["O", "6f", 0.3343, 0, 0.25], ["O", "12g", 0.0273, 0.3951, 0.9201]], "relaxed_in": "r²SCAN", "starting_structure": "a calculated one from the Alexandria database"}, "values": {"gap_slope_with_pressure_meV_per_GPa": 35.1, "gap_slope_with_log_volume_eV": -7.83, "least_direct_gap_slope_with_log_volume_eV": -7.87, "hydrostatic_bulk_modulus_GPa": 223}, "ground_state": {"method": "r²SCAN", "program": "dft", "energy_above_hull_meV_per_atom": 79, "band_gap_eV": 4.12, "magnetic_order": "none"}, "notes_on_the_results": {"notes": ["With 2% less and more volume (steps of 0.02 in ln V), and the shape and atoms relaxed, the pressure changes by +4.65 and −4.28 GPa, which is a bulk modulus of 223 GPa. Each 1% of volume changes a by 0.31% and c by 0.39%.", "The r²SCAN gap changes by +155 meV when squeezed and by −158 meV when stretched, so dE/d ln V is −7.83 eV and dE/dP is 35.1 meV per GPa.", "The least direct gap changes by +156 meV when squeezed and by −159 meV when stretched, so its dE/d ln V is −7.87 eV and its dE/dP is 35.3 meV per GPa."]}, "run_times": {"this_property": ["r²SCAN relaxation in a fixed cell, 5 runs (30 atoms, 144 k-points): from 7 s (2 steps) to 17 s (4 steps) on 16 vCPUs (AMD EPYC), summing to 64 s.", "r²SCAN single point with band energies, 3 runs (30 atoms, bands at 16 k-points): from 13 s (36 k-points) to 15 s (50 k-points) on 4 vCPUs (AMD EPYC), summing to 42 s.", "Together these used 20 vCPU-minutes."]}}